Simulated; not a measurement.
{"formula": "KMgBO3", "space_group": "P2_13", "property": "band gap", "method": {"name": "HSE06, without phonons or spin–orbit coupling, but for the values that name the coupling", "program": "dft"}, "notes": ["HSE06's band edges were sought on its k-mesh, at points where the ground state's bands lie at or near their edges, and where its own levels pointed to a narrower gap. So a place that symmetry doesn't fix is usually taken from those bands, and is only rough.", "Coordinates of k are in the reciprocal axes of the conventional cell."], "values": {"band_gap_eV": 6.23, "gap_type": "indirect", "valence_top_at": "near k = (0.25, 0.25, 0)", "conduction_bottom_at": "Γ", "least_direct_gap_eV": 6.38, "least_direct_gap_at": "near k = (0.03, 0.03, 0.03)", "band_gap_with_spin_orbit_eV": 6.22}, "structure": {"cell": {"a": 6.813}, "sites": [["K", "4a", 0.1152, 0.1152, 0.1152], ["Mg", "4a", 0.3939, 0.3939, 0.3939], ["B", "4a", 0.8444, 0.8444, 0.8444], ["O", "12b", 0.0047, 0.3345, 0.7891]], "relaxed_in": "r²SCAN", "starting_structure": "a measured one from the Crystallography Open Database"}, "ground_state": {"method": "r²SCAN", "program": "dft", "energy_above_hull_meV_per_atom": 1, "band_gap_eV": 5.14, "magnetic_order": "none"}, "notes_on_the_results": {"notes": ["The gap with spin–orbit coupling is HSE06's, less the 0.01 eV that the coupling takes from the gap in r²SCAN on this structure."], "on_the_method": {"known_error": "In our tests on 19 crystals other than halides to which it gave over 6 eV, HSE06 missed the measured gap, mostly an edge of absorption, by 0.65 eV on average, and was usually too narrow."}}, "run_times": {"this_property": ["HSE06 single point with band energies (24 atoms, 3×3×3 k-mesh, bands at 6 k-points): 41 s on 16 vCPUs (AMD EPYC).", "r²SCAN+SOC single point with band energies (24 atoms, 32 k-points, with a search for the band edges over many further k-points): 46 s on 16 vCPUs (AMD EPYC).", "Together these used 23 vCPU-minutes.", "Of these, the runs added for a study of the band edges with spin–orbit coupling (methods run: r²SCAN+SOC) used 12 vCPU-minutes.", "A calculation may also rest on runs that weren't added for it."]}}